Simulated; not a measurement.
{"formula": "Ni2InSbO6", "space_group": "R3", "property": "Bader charges", "method": {"name": "r²SCAN+U (U = 2.4 eV on Ni), with Bader's analysis of the density", "program": "our DFT code", "known_error": "In our tests on over 100 crystals, our DFT code's and VASP's mean charges of an element differed by 0.01 e in the median, and by about 0.3 e at most, in perchlorates, where our DFT code's match a calculation with all the electrons."}, "notes": ["A Bader charge is not an oxidation state: in a salt it's usually smaller, and in an alloy it also counts how the atoms share the space.", "Our own script averages the atoms' charges, and gives any maximum of the density on a bond between two like atoms of a non-metal or metalloid to those atoms.", "The values leave out spin–orbit coupling.", "The remaining notes are on the crystal's structure and ground state.", "In our tests on oxides of divalent Mn or Ni, the gap in r²SCAN with a U was mostly too narrow, by up to 1.8 eV.", "r²SCAN+U can choose the wrong magnetic order, or give one to a crystal that really has none."], "structure": {"cell": {"a": 5.228, "c": 14.067}, "sites": [["Ni", "3a", 0, 0, 0], ["Ni", "3a", 0, 0, 0.4946], ["In", "3a", 0, 0, 0.2064], ["Sb", "3a", 0, 0, 0.6972], ["O", "9b", 0.0137, 0.7162, 0.6015], ["O", "9b", 0.0254, 0.3468, 0.7625]], "relaxed_in": "r²SCAN+U (U = 2.4 eV on Ni)", "starting_structure": "a calculated one from the Materials Project"}, "values": {"mean_charges_e": {"Ni": 1.32, "In": 2.0, "Sb": 3.02, "O": -1.28}, "mean_basin_volumes_Å3": {"Ni": 9.0, "In": 11.6, "Sb": 9.3, "O": 12.0}}, "ground_state": {"method": "r²SCAN+U", "program": "our DFT code", "energy_above_hull_meV_per_atom": 3, "magnetic_order": "ferrimagnetic"}, "notes_on_the_results": {"notes": ["The remaining notes are on the crystal's structure and ground state.", "Its opposed Ni moments are equal, as in an antiferromagnet, and it counts as ferrimagnetic only because no symmetry relates their sites."]}, "run_times": {"this_property": ["Our DFT code, r²SCAN+U single point with Bader charges (10 atoms, 7×7×7 k-mesh, spin-polarised): 90 s on 4 vCPUs (AMD EPYC)."]}}